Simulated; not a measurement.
{"film": "Rh", "face": "Rh(111)", "precursor": "Rh(CH2CHCHCH2)Cp", "co_reactants": ["O2", "CH3OH"], "abbreviations": {"CpH": "cyclopentadiene, C5H6", "Cp": "cyclopentadienyl, C5H5"}, "about": "A calculated cycle of thermal atomic layer deposition (ALD), in growth on one face of the film itself, so it says nothing of nucleation on another material. Its values are calculated, and use a measurement only where they say so. The precursor and the process may never have been tried, and volatility wasn't calculated. * marks an adsorbed species, (g) a gas and (s) a solid. Formulas show which atoms are joined, and no multiple bonds.", "caveat": "In rev-vdW-DF2's tests of this slab with Cl, CO and an adatom, a finer k-mesh than the energies' moved an energy of adsorption by up to 0.01 eV (0.6%), a wider cell (where the site was the same) by 0.04 eV (2.1%), and more held layers by 0.06 eV (3.0%), where the percentages are of those energies' mean size. The clean slab has no moment in rev-vdW-DF2, but r²SCAN+rVV10 has a magnetic state that is 3 meV an atom lower, which isn't used.", "series": ["Thermal ALD on Rh(111) with O2 and then CH3OH, in which the metal's precursor changes", "Thermal ALD on Rh(111) from Rh(CH2CHCHCH2)Cp, in which the co-reactant changes", "Thermal ALD from Rh(CH2CHCHCH2)Cp and O2 and then CH3OH, in which the film or its face changes"], "conditions": "Rh(CH2CHCHCH2)Cp at 10 Pa for 2 s, then O2 at 100 Pa for 10 s, then CH3OH at 100 Pa for 10 s, each followed by 5 s in vacuum.", "method": {"slab": "The slab was cut from the crystal at rev-vdW-DF2's lattice (a = 3.811 Å), and is 6.6 Å thick, with its lowest 50% of atoms held.", "dft": "Plane-wave PAW DFT in our DFT code. Each adsorbed fragment and each step was calculated alone on a slab about 11 to 14 Å wide. Learned potentials proposed poses and paths, and rev-vdW-DF2 gave the structures and the adsorbates' harmonic vibrations. r²SCAN+rVV10, optB88-vdW and RPBE are single points on those. optB88-vdW is close kin to rev-vdW-DF2, so their agreement shows little. RPBE has no dispersion, and can leave a molecule unbound on those structures, which acts as a false barrier to its landing, so its kinetics means little for bulky precursors.", "network": "The steps were listed by rule: the loss of each ligand, the scissions of small fragments, chosen transfers of H and of ligands, and the ways to volatile products. A step outside that list may be faster. A metal complex or silane that any of our cycles doses is taken only in the pose in which it lands, even where a step makes it on the face. Some have a form that is lower by 0.2 to about 2 eV, so such a step can be far too slow. A larger ligand breaks down only by the one or two routes that a rough search with the learned potential PET-MAD found easiest, and takes H in one order. That choice matters: for one Ru precursor, adding other cycles' carbon fragments cut the growth 7 to 600 times, and the precursor's own deposition thousands of times.", "rates": "Harmonic transition-state theory, on the adsorbates' own modes less a saddle's lowest, with those under 50 cm⁻¹ raised to that, and ideal gases with their full entropy. There's no tunnelling, and equivalent paths count once. Diffusion and a molecule's landing in its adsorbed state are assumed to have no barrier. An atom joins or leaves a solid, with no barrier, as a bare adatom. On a flat face a lone one usually lies well above the solid, so the last ligand may leave more easily at a real step or island. A metal atom can also do so with one of the face's O, as at a kink, and in a further run with one halogen. Either can give etching, which may or may not be real. Where DFT's layers of a compound film's own elements, or of Al or Zn, gather into islands, atoms also pass straight between those and the solids, which can speed etching as well as growth, though a step's values are a lone adatom's. Other atoms first have to leave theirs.", "simulation": "Our own mean-field rate equations, with 15 sites a nm² and nothing fitted to measurements, ran from the clean face for up to 100 cycles. Residues can go on building up for thousands, so even a growth that isn't marked as still changing may later fall, or stop. By-products never return, one with a metal, Si or B but no C or H leaves no faster than its vapour pressure in that functional allows (where it isn't also a reactant, and the calculated solids and 100 Pa of O2 can make it up; RPBE's is often many powers of ten above the others', and can give false etching), and the face keeps its structure. In a cycle, residues stay on top and block the face, and a solid that their chemical potentials favour is only noted. The precursor was also run by itself, on the steps that all its cycles on this face share, and once more with its metal's carbides, nitrides, oxides and phosphides free to grow and one atomic layer of the film within reach. Any carbon of its own can also become graphite, with no barrier, in a third such run, and in no other. In those three its own O, and its N except on a nitride, are crowded as its other fragments are. No other solid has a surface of its own, so the model can miss the growth of an oxide that ends a real window. The cycles ended sooner only where they repeated exactly, or were very slow to integrate. Any others are marked as still changing if their deposit varied by over 5% plus 0.005 atoms a nm² in the last 30, unless they swing. A swing's mean can depend on the time steps. Bare foreign adatoms that are under 1e-20 a site name no solid, unless the face also holds islands of them, or bare carbon chains.", "crowding": "A fragment's binding weakens as in DFT's layers of it, or of one with the same two or more atoms other than H, and steeply beyond the densest, which a small cell can make too sharp for a large ligand. Any other, and NH3, is raised by the layer's spreading pressure times its van der Waals footprint, and if it's volatile by at most its binding. Any attraction in DFT's layers is left out, unless single atoms gather into islands. A gas with a calculated vapour pressure counts as volatile above 1e-4 Pa, a sharp switch that can itself start or stop the growth. Only this cycle's own layers lend their curves, so another cycle on this face may crowd the same fragment differently. A molecule that may lie on top of the layer takes almost no room, so one that evaporates slowly can pile up past a layer. A metal complex's saddle is raised as its reactants are, and any other by the mean of its two sides. There are no hydrogen bonds between unlike species, so NH3 and H2O are hindered too much. In 5678 of our rev-vdW-DF2 calculations of a fragment or a saddle in a layer of another, made after this rule was chosen, the mean rise was 0.52 eV, and 0.80 eV by this rule, whose mean error was 0.50 eV (77% of the rises' mean size). 40% of those layers were of O, CO, Cl or F, and 75% on pure metals. A full layer can jam, since a step's products need their whole size in it, which can give a false lack of growth. Growth can be very sensitive to those sizes: making one residue 7% smaller cut one cycle's a hundredfold, and giving fragments that differ only in H their own sizes, in place of one, moved some onsets by over 200 K, in several functionals alike. The model also assumes that H crowds only H, that bare metal atoms crowd only each other, that a co-reactant's own O, N, halogen, Si, B, Al or Zn species crowd only each other (but for O beside a halide or oxide precursor), and that all the rest crowd each other. In DFT's layers those groups do crowd each other. The assumption stands in for a real layer's defects and for reactions on top of it, so the groups' amounts can add up to more than a real face holds. One further run has a single group. Where a layer was calculated in two cells, and its lone fragment binds more strongly in the wider one than in the narrower, that gain counts as part of the crowding here, also for the fragments that take its curve, and so isn't in the printed steps."}, "checks_against_measurements": ["This model missed our pass mark against published processes (70% of each outcome right, and temperatures within 50 K, better than guessing their median and 75% in order). So did an earlier version, whose cases guided its changes. It ran at its own doses, on flat faces, and is fitted to no case, but wasn't built blind to any. Growth counted, self-limited or not, at any temperature that the paper tried, unless one foreign solid stayed favoured. The figures are rev-vdW-DF2's. Its new cases are too few for a pass. Of 6 processes that grew the metal, it grew it in 3, but all of those are just old cases with one more dose. In 6 that grew an oxide or a nitride, it grew no metal, but nothing else either. For 7 precursors, its temperatures of decomposition were a mean 219 K from the published ones (42% of the absolute temperature; +162 K with its sign), or 120 K (23%; +40 K) if their carbon can become graphite, against 85 K for guessing their median. Many of the published ones are only upper bounds, and one is disputed. On the old cases, which are no test of the changes, it grew the metal in 19 of the 24 that did (RPBE in 4, and rev-vdW-DF2 in 2 if every adsorbate crowds every other), and wrongly in 3 of the 11 that didn't. It was off by 78 K (16%; +58 K) in 18 lowest reported temperatures of growth, against 47 K for guessing, and by 267 K (50%; +255 K) in 8 of decomposition, or 126 K (24%; +37 K) with graphite, against 86 K. Temperatures outside 50 to 650 °C count as those ends, and without graphite 9 of the 15 precursors didn't decompose below 650 °C. Most of the processes that grew the metal burn the ligands of Ru, Rh or Ir, and none confirms the model's growth from a chloride, or of a silicide or an aluminide.", "Against the tabulated enthalpies of 26 whole reactions of 12 precursors (halides, carbonyls and RuO₄), for each molecule of precursor, the mean absolute error was 1.57 eV (47% of the mean size) in rev-vdW-DF2, 1.59 (47%) in r²SCAN+rVV10, 1.94 (57%) in optB88-vdW and 1.76 (52%) in RPBE. Every one was too far uphill in every method, so the methods' spread doesn't show this error. VASP repeated three of them in all but RPBE, and was a further 0.05 to 0.36 eV uphill (2% to 13% of the error). In rev-vdW-DF2, 93 differences between them of over 0.3 eV (5.1 on average) were 15% off, and 95% had the right sign. So rev-vdW-DF2 missed our pass mark (0.5 eV and 15%). For 3 that burn two precursors' ligands, the mean absolute error was 5.53 eV (8.9% of the mean size) in rev-vdW-DF2, 4.46 (7.1%) in r²SCAN+rVV10, 5.67 (9.1%) in optB88-vdW and 4.88 (7.8%) in RPBE. So rev-vdW-DF2 missed our pass mark (the same).", "Against 15 barriers of small molecules on Ru, Rh, Ir and NiAl, derived from measurements (three are those of functionals that match molecular beams, one of them RPBE), the mean absolute error was 0.41 eV (46% of the mean size) in rev-vdW-DF2, 0.50 (55%) in r²SCAN+rVV10, 0.35 (39%) in optB88-vdW and 0.16 (18%) in RPBE. On average rev-vdW-DF2 put the 7 from the gas 0.56 eV (77%) too low, the 5 splittings on the surface 0.29 eV (31%) too low and the 3 recombinations 0.28 eV (22%) too high. In rev-vdW-DF2, 29 differences between them of over 0.2 eV (0.87 on average) were 58% off, and 86% had the right sign. So rev-vdW-DF2 missed our pass mark (0.2 eV and 25%, with differences under 50% off and 85% right in sign). RPBE met it. Trends between faces are barely tested. No measured case had a halogen, a precursor or a large ligand, or was on Mo or a silicide.", "Against 9 binding energies of H, O and small molecules on Ru, Rh and Ir, derived from measurements, the mean absolute error was 0.33 eV (29% of the mean size) in rev-vdW-DF2, 0.49 (43%) in r²SCAN+rVV10, 0.33 (29%) in optB88-vdW and 0.29 (25%) in RPBE. In rev-vdW-DF2, all of them were too strong. RPBE's error is mostly that of NH₃ and two alkanes, which it binds too weakly or not at all. In rev-vdW-DF2, 7 differences between them of over 0.2 eV (0.61 on average) were 25% off, and 100% had the right sign. So rev-vdW-DF2 missed our pass mark (0.2 eV and 25%, with differences under 50% off and 85% right in sign). Trends between faces are barely tested. No measured case had a halogen, a precursor or a large ligand, or was on Mo or a compound."], "this_network": {"fragments": 97, "steps": {"with a saddle": 181, "with an estimated top": 4, "left out for want of a value": 1}, "layers": 13, "left_out": ["CH2* + O* → CH* + OH*"]}, "how_steps_are_given": "Each functional's list is the reaction energy and the barrier (electronic, in eV), and log10 of the rate constant per second at 200, 300 and 400 °C. All are for the bare face, and count from reactants that lie apart, so crowding changes them. A rate is the constant times each reactant's coverage, and a landing's is for one site at its dose's pressure. The bonds and the prefactor are rev-vdW-DF2's, and the prefactor goes with the electronic barrier at 300 °C. The lists of fastest steps rank only scissions, chosen transfers and desorption, and not additions or most other reverse steps, which may be faster.", "cycle": {"simulation": "rev-vdW-DF2's at 300 °C", "outcome": "self-limited growth", "its last cycle's balance for each Rh atom, to two figures, without traces but with side reactions, which an endless supply of gas can make huge": "Rh(CH2CHCHCH2)Cp(g) + 45 CH3OH(g) + 13 O2(g) → Rh(s) + 0.14 CpH(g) + 12 CO2(g) + 40 CO(g) + 90 H2(g) + 4.7 H2O(g)", "route": "One closed route along that cycle's net flows, for one unit of Rh. Others run beside it, so its net reaction needn't be the balance. On balance this route takes up no CH3OH.", "net": {"reaction": "Rh(CH2CHCHCH2)Cp(g) + 9 O2(g) → Rh(s) + 9 CO2(g) + 11/2 H2(g)", "electronic energy, and free energy at 200, 300 and 400 °C with each gas at 1 bar, in eV": {"rev-vdW-DF2": [-36.7, -39.66, -40.13, -40.63], "r²SCAN+rVV10": [-35.91, -38.86, -39.34, -39.83], "optB88-vdW": [-36.98, -39.94, -40.41, -40.91], "RPBE": [-36.1, -39.05, -39.53, -40.02]}, "agreement": "The functionals agree on the sign at 300 °C, where they differ by up to 1.07 eV, or 3% of its mean size.", "by_other_methods": {"about": "Enthalpy at 298 K, partly from measurement. The gases and the solid's free atoms are in each method, in Gaussians, with rev-vdW-DF2's vibrations. The atoms condense by their elements' measured enthalpies of sublimation (CRC Handbook, 2000), and a compound forms from its elements in rev-vdW-DF2. It has no spin–orbit coupling, whose lowering of a heavy atom would put deposition further downhill. No rate or simulation uses it. Against the tabulated enthalpies of 12 reductions of gaseous halides and oxides by H₂, the mean absolute error was 0.46 eV (20% of the mean size) in ωB97M-V, 0.55 (23%) in ωB97M(2) and 0.35 (15%) in CCSD(T). So ωB97M-V missed our pass mark (0.5 eV and 15%). On the 26 reactions by which the slabs' methods were checked, the mean absolute error was 0.72 eV (21% of the mean size) in ωB97M-V, 0.85 (25%) in ωB97M(2) and 0.32 (9.4%) in CCSD(T). On the 3 that burn ligands, the mean absolute error was 1.68 eV (2.7% of the mean size) in ωB97M-V, 1.68 (2.7%) in ωB97M(2) and 0.32 (2.1%) in CCSD(T) (on the 1 that gave a value). No scored case had Rh or Ir.", "enthalpy_at_25_°C_eV": {"CCSD(T)": -38.97, "ωB97M-V": -38.71, "ωB97M(2)": -38.41}}}, "doses": [{"dose": "Rh(CH2CHCHCH2)Cp", "sum": "Rh(CH2CHCHCH2)Cp(g) → Rh(s) + CCHCHCHC* + CCHCHC* + 3 H2(g)", "steps": [{"step": "Rh(CH2CHCHCH2)Cp(g) → Rh(CH2CHCHCH2)(Cp)*", "rev-vdW-DF2": [-2.83, 0.0, 3.7, 3.7, 3.7], "r²SCAN+rVV10": [-3.29, 0.0, 3.7, 3.7, 3.7], "optB88-vdW": [-2.8, 0.0, 3.7, 3.7, 3.7], "RPBE": [-0.57, 0.0, 3.7, 3.7, 3.5]}, {"step": "Rh(CH2CHCHCH2)(Cp)* → Rh(CH2CHCHCH2)* + (Cp)*", "rev-vdW-DF2": [-0.59, 0.0, 12.3, 12.3, 12.3], "r²SCAN+rVV10": [-0.69, 0.0, 12.3, 12.3, 12.3], "optB88-vdW": [-0.6, 0.0, 12.5, 12.5, 12.4], "RPBE": [-0.5, 0.0, 12.6, 12.6, 12.5], "bonds_at_the_saddle": "Rh–C 2.68 Å", "log10_prefactor": 12.3}, {"step": "(Cp)* → CHCHCHCHCH*", "rev-vdW-DF2": [0.36, 1.14, 1.6, 3.6, 5.0], "r²SCAN+rVV10": [0.31, 1.17, 1.3, 3.3, 4.8], "optB88-vdW": [0.44, 1.2, 0.9, 3.0, 4.5], "RPBE": [0.47, 1.23, 0.6, 2.8, 4.3], "bonds_at_the_saddle": "C–C 1.99 Å", "log10_prefactor": 13.6}, {"step": "Rh(CH2CHCHCH2)* → Rh(CH2CHCHCH)* + H*", "rev-vdW-DF2": [-0.21, 0.44, 9.5, 10.0, 10.4], "r²SCAN+rVV10": [-0.3, 0.39, 10.0, 10.5, 10.8], "optB88-vdW": [-0.1, 0.59, 7.9, 8.7, 9.3], "RPBE": [0.11, 0.63, 7.4, 8.3, 8.9], "bonds_at_the_saddle": "C–H 1.60 Å", "log10_prefactor": 13.9}, {"step": "Rh(CH2CHCHCH)* → Rh* + CH2CHCHCH*", "rev-vdW-DF2": [0.23, 0.53, 7.6, 8.6, 9.2], "r²SCAN+rVV10": [0.28, 0.53, 7.5, 8.5, 9.2], "optB88-vdW": [0.24, 0.55, 7.3, 8.3, 9.0], "RPBE": [0.22, 0.6, 6.8, 7.9, 8.6], "bonds_at_the_saddle": "Rh–C 2.73 Å", "log10_prefactor": 13.2}, {"step": "CHCHCHCHCH* → CHCHCHCHC* + H*", "rev-vdW-DF2": [-0.25, 0.33, 10.6, 11.1, 11.4], "r²SCAN+rVV10": [-0.31, 0.31, 10.8, 11.2, 11.5], "optB88-vdW": [-0.2, 0.38, 10.0, 10.6, 11.0], "RPBE": [-0.22, 0.37, 10.2, 10.7, 11.1], "bonds_at_the_saddle": "C–H 1.57 Å", "log10_prefactor": 13.9}, {"step": "CHCHCHCHC* → CCHCHCHC* + H*", "rev-vdW-DF2": [-0.23, 0.39, 10.6, 11.1, 11.6], "r²SCAN+rVV10": [-0.3, 0.35, 11.0, 11.5, 11.9], "optB88-vdW": [-0.21, 0.42, 10.2, 10.8, 11.3], "RPBE": [-0.27, 0.37, 10.8, 11.3, 11.7], "bonds_at_the_saddle": "C–H 1.50 Å", "log10_prefactor": 14.5}, {"step": "CH2CHCHCH* → CH2CHCHC* + H*", "rev-vdW-DF2": [-0.17, 0.39, 10.1, 10.7, 11.1], "r²SCAN+rVV10": [-0.27, 0.33, 10.7, 11.2, 11.5], "optB88-vdW": [-0.09, 0.47, 9.2, 9.9, 10.4], "RPBE": [-0.13, 0.43, 9.6, 10.2, 10.7], "bonds_at_the_saddle": "C–H 1.56 Å", "log10_prefactor": 14.1}, {"step": "CH2CHCHC* → CHCHCHC* + H*", "rev-vdW-DF2": [-0.03, 0.61, 7.8, 8.7, 9.3], "r²SCAN+rVV10": [-0.11, 0.59, 8.1, 8.9, 9.5], "optB88-vdW": [0.13, 0.73, 6.5, 7.6, 8.4], "RPBE": [0.15, 0.76, 6.3, 7.4, 8.2], "bonds_at_the_saddle": "C–H 1.62 Å", "log10_prefactor": 14.1}, {"step": "CHCHCHC* → CCHCHC* + H*", "rev-vdW-DF2": [-0.25, 0.33, 10.8, 11.2, 11.5], "r²SCAN+rVV10": [-0.31, 0.3, 11.0, 11.4, 11.7], "optB88-vdW": [-0.21, 0.38, 10.2, 10.7, 11.1], "RPBE": [-0.23, 0.36, 10.4, 10.9, 11.3], "bonds_at_the_saddle": "C–H 1.57 Å", "log10_prefactor": 14.1}, {"step": "2 H* → H2*, with no saddle by assumption", "times": "3", "note": "Many starts of H2* fell apart as they relaxed on the learned potential PET-MAD, so the simulation lets it split and rejoin with no saddle, beside any path that has one. DFT didn't test that.", "reaction_energy_eV": {"rev-vdW-DF2": 0.57, "r²SCAN+rVV10": 0.62, "optB88-vdW": 0.53, "RPBE": 0.53}}, {"step": "H2* → H2(g)", "times": "3", "rev-vdW-DF2": [0.47, 0.47, 9.4, 10.2, 10.7], "r²SCAN+rVV10": [0.65, 0.65, 7.4, 8.6, 9.3], "optB88-vdW": [0.39, 0.39, 10.3, 10.9, 11.3], "RPBE": [0.22, 0.22, 12.0, 12.3, 12.6], "log10_prefactor": 14.3}, {"step": "Rh* → Rh(s)", "reaction_energy_eV": {"rev-vdW-DF2": -1.55, "r²SCAN+rVV10": -1.62, "optB88-vdW": -1.47, "RPBE": -1.36}}]}, {"dose": "O2", "sum": "CCHCHCHC* + CCHCHC* + 9 O2(g) → 9 CO2(g) + 5/2 H2(g)", "steps": [{"step": "O2(g) → O2*", "times": "9", "rev-vdW-DF2": [-1.7, 0.0, 5.2, 5.1, 5.1], "r²SCAN+rVV10": [-1.71, 0.0, 5.2, 5.1, 5.1], "optB88-vdW": [-1.73, 0.0, 5.2, 5.1, 5.1], "RPBE": [-0.92, 0.0, 5.2, 5.1, 5.1]}, {"step": "O2* → 2 O*", "times": "9", "rev-vdW-DF2": [-2.72, 0.09, 12.3, 12.4, 12.5], "r²SCAN+rVV10": [-2.93, 0.15, 11.6, 11.9, 12.0], "optB88-vdW": [-2.72, 0.08, 12.4, 12.5, 12.6], "RPBE": [-2.58, 0.11, 12.0, 12.2, 12.3], "bonds_at_the_saddle": "O–O 1.65 Å", "log10_prefactor": 13.2}, {"step": "CCHCHCHC* + O* → CCHCHCHCO*", "rev-vdW-DF2": [0.28, 1.66, -4.6, -1.5, 0.6], "r²SCAN+rVV10": [0.32, 1.81, -6.2, -2.8, -0.5], "optB88-vdW": [0.32, 1.68, -4.8, -1.7, 0.5], "RPBE": [0.29, 1.7, -5.0, -1.9, 0.4], "bonds_at_the_saddle": "C–O 1.89 Å", "log10_prefactor": 13.1}, {"step": "CCHCHCHCO* → CHCHCHC* + CO*", "rev-vdW-DF2": [-0.66, 0.7, 6.7, 8.0, 8.8], "r²SCAN+rVV10": [-0.68, 0.77, 6.0, 7.3, 8.3], "optB88-vdW": [-0.6, 0.71, 6.6, 7.9, 8.8], "RPBE": [-0.77, 0.53, 8.6, 9.5, 10.1], "bonds_at_the_saddle": "C–C 1.82 Å", "log10_prefactor": 14.1}, {"step": "CHCHCHC* → CCHCHC* + H*", "values": "as above"}, {"step": "CCHCHC* + O* → CCHCHCO*", "times": "2", "rev-vdW-DF2": [0.0, 1.73, -4.7, -1.5, 0.8], "r²SCAN+rVV10": [0.07, 1.94, -6.9, -3.3, -0.8], "optB88-vdW": [-0.02, 1.65, -3.8, -0.8, 1.4], "RPBE": [-0.1, 1.61, -3.4, -0.4, 1.7], "bonds_at_the_saddle": "C–O 1.89 Å", "log10_prefactor": 13.8}, {"step": "CCHCHCO* → CHCHC* + CO*", "times": "2", "rev-vdW-DF2": [-0.43, 0.87, 4.9, 6.5, 7.6], "r²SCAN+rVV10": [-0.47, 0.92, 4.3, 6.0, 7.2], "optB88-vdW": [-0.42, 0.87, 4.9, 6.5, 7.6], "RPBE": [-0.56, 0.68, 6.9, 8.1, 9.0], "bonds_at_the_saddle": "C–C 1.80 Å", "log10_prefactor": 14.1}, {"step": "CHCHC* → CCHC* + H*", "times": "2", "rev-vdW-DF2": [0.23, 0.75, 6.4, 7.6, 8.4], "r²SCAN+rVV10": [0.19, 0.75, 6.4, 7.6, 8.4], "optB88-vdW": [0.32, 0.84, 5.5, 6.8, 7.8], "RPBE": [0.29, 0.81, 5.8, 7.1, 8.0], "bonds_at_the_saddle": "C–H 1.63 Å", "log10_prefactor": 14.2}, {"step": "CCHC* → CHC* + C*", "times": "2", "rev-vdW-DF2": [-0.02, 1.13, 2.1, 4.2, 5.6], "r²SCAN+rVV10": [-0.18, 1.13, 2.2, 4.2, 5.6], "optB88-vdW": [0.04, 1.13, 2.2, 4.2, 5.6], "RPBE": [0.07, 1.18, 1.6, 3.7, 5.2], "bonds_at_the_saddle": "C–C 2.15 Å", "log10_prefactor": 14.1}, {"step": "CHC* → CH* + C*", "times": "2", "rev-vdW-DF2": [-0.45, 0.87, 3.6, 5.2, 6.3], "r²SCAN+rVV10": [-0.57, 0.85, 3.9, 5.4, 6.5], "optB88-vdW": [-0.45, 0.86, 3.7, 5.2, 6.3], "RPBE": [-0.42, 0.87, 3.6, 5.1, 6.3], "bonds_at_the_saddle": "C–C 2.29 Å", "log10_prefactor": 12.8}, {"step": "CH* + O* → HCO*", "times": "2", "rev-vdW-DF2": [0.4, 1.68, -4.6, -1.5, 0.7], "r²SCAN+rVV10": [0.52, 1.84, -6.3, -2.9, -0.4], "optB88-vdW": [0.36, 1.69, -4.6, -1.5, 0.7], "RPBE": [0.28, 1.66, -4.4, -1.3, 0.9], "bonds_at_the_saddle": "C–O 1.81 Å", "log10_prefactor": 13.3}, {"step": "HCO* → CO* + H*", "times": "2", "rev-vdW-DF2": [-1.08, 0.34, 10.3, 10.8, 11.2], "r²SCAN+rVV10": [-1.15, 0.31, 10.7, 11.2, 11.5], "optB88-vdW": [-1.01, 0.39, 9.8, 10.4, 10.9], "RPBE": [-1.15, 0.35, 10.2, 10.8, 11.2], "bonds_at_the_saddle": "C–H 1.19 Å", "log10_prefactor": 13.9}, {"step": "C* + O* → CO*", "times": "4", "rev-vdW-DF2": [-0.96, 1.84, -6.1, -2.7, -0.3], "r²SCAN+rVV10": [-0.79, 2.03, -8.2, -4.4, -1.8], "optB88-vdW": [-1.0, 1.84, -6.1, -2.7, -0.3], "RPBE": [-1.24, 1.8, -5.7, -2.4, 0.0], "bonds_at_the_saddle": "C–O 1.86 Å", "log10_prefactor": 13.5}, {"step": "CO* + O* → CO2*", "times": "9", "rev-vdW-DF2": [0.95, 1.43, -2.1, 0.6, 2.5], "r²SCAN+rVV10": [1.12, 1.54, -3.2, -0.3, 1.7], "optB88-vdW": [0.86, 1.39, -1.6, 1.0, 2.9], "RPBE": [0.38, 1.36, -1.2, 1.3, 3.1], "bonds_at_the_saddle": "O–C 1.78 Å", "log10_prefactor": 13.2}, {"step": "CO2* → CO2(g)", "times": "9", "rev-vdW-DF2": [0.17, 0.17, 12.3, 12.4, 12.5], "r²SCAN+rVV10": [0.27, 0.27, 11.3, 11.6, 11.8], "optB88-vdW": [0.23, 0.23, 11.7, 11.9, 12.1], "RPBE": [-0.11, 0.0, 13.0, 13.1, 13.1], "log10_prefactor": 14.0}, {"step": "2 H* → H2*, with no saddle by assumption", "times": "5/2", "values": "as above"}, {"step": "H2* → H2(g)", "times": "5/2", "values": "as above"}]}]}, "competing_reactions": {"fastest_steps_of_each_reactant_and_ligand": {"Rh(CH2CHCHCH2)(Cp)*": [{"step": "Rh(CH2CHCHCH2)(Cp)* → Rh(CH2CHCHCH2)* + (Cp)*", "values": "as above"}, {"step": "Rh(CH2CHCHCH2)(Cp)* → Rh(cyclo[CCHCHCHCH])(CH2CHCHCH2)* + H*", "rev-vdW-DF2": [-0.86, 0.54, 8.0, 8.8, 9.4], "r²SCAN+rVV10": [-1.03, 0.54, 7.9, 8.8, 9.3], "optB88-vdW": [-0.76, 0.58, 7.6, 8.4, 9.1], "RPBE": [-0.59, 0.69, 6.4, 7.4, 8.2], "bonds_at_the_saddle": "C–H 1.60 Å", "log10_prefactor": 13.5}, {"step": "Rh(CH2CHCHCH2)(Cp)* → Rh(CH2CHCHCH)(Cp)* + H*", "note": "Its top is the highest of several saddles.", "rev-vdW-DF2": [-0.66, 0.63, 7.7, 8.6, 9.2], "r²SCAN+rVV10": [-0.72, 0.57, 8.3, 9.0, 9.6], "optB88-vdW": [-0.61, 0.76, 6.3, 7.4, 8.1], "RPBE": [-0.7, 0.95, 4.3, 5.7, 6.7], "bonds_at_the_saddle": "C–H 1.59 Å", "log10_prefactor": 14.1}, {"step": "Rh(CH2CHCHCH2)(Cp)* → Rh(CH2CHCHCH2)Cp(g)", "rev-vdW-DF2": [2.83, 2.83, -12.5, -7.3, -3.7], "r²SCAN+rVV10": [3.29, 3.29, -17.4, -11.3, -7.1], "optB88-vdW": [2.8, 2.8, -12.2, -7.0, -3.4], "RPBE": [0.57, 0.57, 11.6, 12.6, 13.1], "log10_prefactor": 17.6}], "O2*": [{"step": "O2* → 2 O*", "values": "as above"}, {"step": "O2* → O2(g)", "rev-vdW-DF2": [1.7, 1.7, -1.0, 2.1, 4.2], "r²SCAN+rVV10": [1.71, 1.71, -1.1, 2.0, 4.1], "optB88-vdW": [1.73, 1.73, -1.3, 1.8, 3.9], "RPBE": [0.92, 0.92, 7.3, 8.9, 10.0], "log10_prefactor": 17.0}], "CH3OH*": [{"step": "CH3OH* → CH3OH(g)", "rev-vdW-DF2": [0.66, 0.66, 9.6, 10.7, 11.4], "r²SCAN+rVV10": [0.82, 0.82, 7.9, 9.2, 10.1], "optB88-vdW": [0.7, 0.7, 9.2, 10.3, 11.1], "RPBE": [0.03, 0.03, 13.0, 13.1, 13.1], "log10_prefactor": 16.5}, {"step": "CH3OH* → CH2OH* + H*", "rev-vdW-DF2": [-0.13, 0.68, 6.4, 7.4, 8.1], "r²SCAN+rVV10": [-0.22, 0.65, 6.8, 7.7, 8.4], "optB88-vdW": [-0.04, 0.79, 5.2, 6.4, 7.3], "RPBE": [0.12, 0.89, 4.1, 5.5, 6.5], "bonds_at_the_saddle": "C–H 1.47 Å", "log10_prefactor": 13.4}, {"step": "CH3OH* → CH3O* + H*", "rev-vdW-DF2": [-0.2, 0.81, 6.1, 7.2, 8.0], "r²SCAN+rVV10": [-0.3, 0.86, 5.6, 6.8, 7.7], "optB88-vdW": [-0.15, 0.85, 5.7, 6.9, 7.8], "RPBE": [0.04, 0.93, 4.8, 6.1, 7.1], "bonds_at_the_saddle": "O–H 1.56 Å", "log10_prefactor": 14.3}], "CH2CHCHCH2*": [{"step": "CH2CHCHCH2* → CH2CHCCH2* + H*", "rev-vdW-DF2": [-0.04, 0.43, 9.8, 10.3, 10.7], "r²SCAN+rVV10": [-0.06, 0.43, 9.8, 10.3, 10.7], "optB88-vdW": [0.06, 0.53, 8.7, 9.5, 10.0], "RPBE": [0.1, 0.58, 8.2, 9.0, 9.6], "bonds_at_the_saddle": "C–H 1.61 Å", "log10_prefactor": 14.1}, {"step": "CH2CHCHCH2* → CH2CHCHCH* + H*", "rev-vdW-DF2": [-0.11, 0.5, 8.8, 9.5, 10.0], "r²SCAN+rVV10": [-0.14, 0.5, 8.7, 9.4, 9.9], "optB88-vdW": [-0.01, 0.6, 7.7, 8.6, 9.2], "RPBE": [0.05, 0.65, 7.2, 8.1, 8.8], "bonds_at_the_saddle": "C–H 1.59 Å", "log10_prefactor": 13.8}, {"step": "CH2CHCHCH2* + O* → CH2CHCCH2* + OH*", "rev-vdW-DF2": [0.25, 1.4, 0.0, 2.3, 3.9], "r²SCAN+rVV10": [0.23, 1.5, -1.0, 1.5, 3.2], "optB88-vdW": [0.31, 1.49, -1.0, 1.5, 3.3], "RPBE": [0.4, 1.58, -1.9, 0.8, 2.6], "bonds_at_the_saddle": "C–H 1.46 Å, H–O 1.27 Å", "log10_prefactor": 14.6}, {"step": "CH2CHCHCH2* → CH2CHCHCH2(g)", "rev-vdW-DF2": [2.32, 2.32, -6.1, -2.0, 1.0], "r²SCAN+rVV10": [2.73, 2.73, -10.5, -5.5, -2.1], "optB88-vdW": [2.23, 2.23, -5.2, -1.1, 1.7], "RPBE": [0.99, 0.99, 8.0, 9.7, 10.9], "log10_prefactor": 18.4}], "(Cp)*": [{"step": "(Cp)* → cyclo[CCHCHCHCH]* + H*", "rev-vdW-DF2": [0.69, 1.13, 2.8, 4.7, 6.0], "r²SCAN+rVV10": [0.66, 1.16, 2.6, 4.5, 5.9], "optB88-vdW": [0.74, 1.19, 2.3, 4.2, 5.6], "RPBE": [0.74, 1.19, 2.3, 4.2, 5.6], "bonds_at_the_saddle": "C–H 1.71 Å", "log10_prefactor": 14.7}, {"step": "(Cp)* → CHCHCHCHCH*", "values": "as above"}, {"step": "(Cp)* + O* → cyclo[CCHCHCHCH]* + OH*", "rev-vdW-DF2": [0.98, 1.73, -3.6, -0.7, 1.5], "r²SCAN+rVV10": [0.95, 1.82, -4.6, -1.4, 0.8], "optB88-vdW": [1.0, 1.76, -4.0, -0.9, 1.2], "RPBE": [1.04, 1.77, -4.0, -1.0, 1.2], "bonds_at_the_saddle": "C–H 1.57 Å, H–O 1.13 Å", "log10_prefactor": 14.6}]}, "the_precursor_alone": {"about": "One dose and purge of the precursor on the clean face at 400 °C, in rev-vdW-DF2's simulation.", "gases_given_off_less_taken_up_per_nm2": {"H2(g)": 5.2, "Rh(CH2CHCHCH2)Cp(g)": -1.8, "CpH(g)": 0.04, "CH2CHCHCH2(g)": 0.021}, "left_on_each_nm2": {"CCHCHCHC*": 1.8, "CCHCHC*": 1.7}, "one_of_its_routes": "Rh(CH2CHCHCH2)Cp(g) → Rh(s) + CCHCHCHC* + CCHCHC* + 3 H2(g)", "steps": [{"step": "Rh(CH2CHCHCH2)Cp(g) → Rh(CH2CHCHCH2)(Cp)*", "values": "as above"}, {"step": "Rh(CH2CHCHCH2)(Cp)* → Rh(CH2CHCHCH2)* + (Cp)*", "values": "as above"}, {"step": "(Cp)* → CHCHCHCHCH*", "values": "as above"}, {"step": "Rh(CH2CHCHCH2)* → Rh(CH2CHCHCH)* + H*", "values": "as above"}, {"step": "Rh(CH2CHCHCH)* → Rh* + CH2CHCHCH*", "values": "as above"}, {"step": "CHCHCHCHCH* → CHCHCHCHC* + H*", "values": "as above"}, {"step": "CHCHCHCHC* → CCHCHCHC* + H*", "values": "as above"}, {"step": "CH2CHCHCH* → CH2CHCHC* + H*", "values": "as above"}, {"step": "CH2CHCHC* → CHCHCHC* + H*", "values": "as above"}, {"step": "CHCHCHC* → CCHCHC* + H*", "values": "as above"}, {"step": "2 H* → H2*, with no saddle by assumption", "times": "3", "values": "as above"}, {"step": "H2* → H2(g)", "times": "3", "values": "as above"}, {"step": "Rh* → Rh(s)", "values": "as above"}]}, "by_thermodynamics": {"about": "Each reactant's most favourable overall reaction by itself or with the film, whatever its rate, among the calculated solids and this network's gases, by rev-vdW-DF2's free energy at 300 °C.", "Rh(CH2CHCHCH2)Cp": {"reaction": "Rh(CH2CHCHCH2)Cp(g) → Rh(s) + 25/4 C(s) + 11/4 CH4(g)", "electronic energy, and free energy at 200, 300 and 400 °C with each gas at 1 bar, in eV": {"rev-vdW-DF2": [-4.74, -5.7, -5.88, -6.05], "r²SCAN+rVV10": [-4.87, -5.83, -6.01, -6.18], "optB88-vdW": [-4.88, -5.84, -6.02, -6.19], "RPBE": [-3.77, -4.73, -4.91, -5.08]}, "agreement": "The functionals agree on the sign at 300 °C, where they differ by up to 1.11 eV, or 19% of its mean size."}, "O2": {"reaction": "Rh(s) + O2(g) → RhO2(s)", "electronic energy, and free energy at 200, 300 and 400 °C with each gas at 1 bar, in eV": {"rev-vdW-DF2": [-2.83, -1.84, -1.65, -1.45], "r²SCAN+rVV10": [-3.03, -2.04, -1.85, -1.66], "optB88-vdW": [-3.05, -2.07, -1.87, -1.68], "RPBE": [-1.83, -0.85, -0.65, -0.46]}, "agreement": "The functionals agree on the sign at 300 °C, where they differ by up to 1.22 eV, or 81% of its mean size."}, "CH3OH": {"reaction": "CH3OH(g) → 1/4 CO2(g) + 3/4 CH4(g) + 1/2 H2O(g)", "electronic energy, and free energy at 200, 300 and 400 °C with each gas at 1 bar, in eV": {"rev-vdW-DF2": [-0.68, -0.99, -1.04, -1.09], "r²SCAN+rVV10": [-0.7, -1.01, -1.06, -1.11], "optB88-vdW": [-0.68, -0.99, -1.04, -1.1], "RPBE": [-0.78, -1.09, -1.15, -1.2]}, "agreement": "The functionals agree on the sign at 300 °C, where they differ by up to 0.11 eV, or 10% of its mean size."}}, "decomposition_in_the_gas": {"method": "Single points in Gaussian bases in our DFT code, on PBE0-D3(BJ) structures, for the single steps that a search with the learned potential OrbMol-v2 found likeliest. Saddles have transition-state theory's rates, and bonds that break without one a ceiling, from rejoining at every collision. The rates are for 10 Pa of the vapour in 100 Pa of N2, and are forward ones alone, so less is lost where the products rejoin. Surfaces, chains and routes of several steps aren't counted, and can be far faster. Against 5 measured rates of silanes' and aluminium alkyls' eliminations at high pressure, the rates were off by a mean factor of 18.1 in ωB97M-V, 19.8 in PBE0-D3(BJ) and 86.0 in r²SCAN-D4. As free-energy barriers, in ωB97M-V, 8 differences between them of over 0.2 eV (0.68 on average) were 29% off, and 100% had the right sign. So ωB97M-V missed our pass mark (tenfold, with differences under 50% off and 85% right in sign). No transition metal's rate was checked, nor the slowing at low pressure. These rates aren't in the simulation.", "Rh(CH2CHCHCH2)Cp": {"fastest_at_400_°C": "Rh(CH2CHCHCH2)Cp → RhCp + CH2CHCHCH2", "doubts": ["Some of these results are doubtful; see the notes after them."], "log10 of a ceiling on the calculated channels' forward rate per second at 200, 300 and 400 °C": {"ωB97M-V": [-13.3, -7.4, -3.3], "PBE0-D3(BJ)": [-15.5, -9.2, -4.9], "r²SCAN-D4": [-17.8, -11.2, -6.5], "ωB97M(2)": [-20.0, -13.0, -8.1], "CCSD(T)": [-18.4, -11.7, -6.9]}, "notes_on_the_results": {"doubts": ["The fastest channel, Rh(CH2CHCHCH2)Cp → RhCp + CH2CHCHCH2, needs a change of spin, so its real rate may be lower by many powers of ten.", "ωB97M-V's energy of Rh(CH2CHCHCH2)Cp → RhCp + CH2CHCHCH2 is 47 kJ/mol below CCSD(T)'s 361 (both electronic), so the main value is unsure."]}}, "O2": {"fastest_at_400_°C": "O2 → 2 O", "log10 of a ceiling on the calculated channels' forward rate per second at 200, 300 and 400 °C": {"ωB97M-V": [-48.3, -38.7, -32.0], "PBE0-D3(BJ)": [-49.1, -39.4, -32.5], "r²SCAN-D4": [-51.4, -41.2, -34.1], "ωB97M(2)": [-47.9, -38.4, -31.7], "CCSD(T)": [-45.8, -36.6, -30.2]}}, "CH3OH": {"fastest_at_400_°C": "CH3OH → CH3 + OH", "log10 of a ceiling on the calculated channels' forward rate per second at 200, 300 and 400 °C": {"ωB97M-V": [-27.2, -20.1, -15.0], "PBE0-D3(BJ)": [-26.3, -19.3, -14.4], "r²SCAN-D4": [-24.5, -17.9, -13.2], "ωB97M(2)": [-27.5, -20.3, -15.2], "CCSD(T)": [-26.8, -19.7, -14.8]}}}}, "simulated_growth": {"about": "Simulated every 25 °C. Growth is the metal's atoms a nm² in the last cycle, and counts from 0.15. It's unlimited, as in chemical vapour deposition, if it's over 30 or if a dose of the precursor by itself still deposits over a quarter as much after 200 to 1,900 s of it, on the shared steps, which lack any traps or routes that this cycle's add. That deposit may then still be changing, by tenfold or more. What one reactant deposits otherwise is named at about that share, and etching is a net loss of the metal. Such rates assume an endless supply of gas. Self-limited growth needn't be saturated, since the cycle may clear the residues that stop a reactant by itself. A window is where growth is self-limited, the metal's share of the deposit is within 9 at.% of the film's, the precursor doesn't go on depositing with its residues, and no foreign solid is named. One is named only if it's favoured at the end of every dose (in unlimited growth, of the precursor's), among the elements and the incomplete set of compounds, nearly all binary, that were calculated. The face also has to hold over one atom a nm² of each of its foreign elements, even if only in whole ligands, so a solid may be favoured within a window too. Of several, the one that gains most for each of its atoms is named, though another may be more stable. Wherever growth passed those tests as self-limited, up to five cycles were also run with the precursor's dose 100 times as long, and likewise with that of any co-reactant with Al or Zn. The precursor's part of a deposit is its metal, and that co-reactant's is all the rest. Unless that part was then under 4.5 atoms a nm², or under 7.5 times the usual growth, whole runs followed with the dose 10 and 100 times as long, and one that swings gives its mean. A rise from one length to the next is steep if each usual dose's length adds over 0.15 atoms a nm², and over a quarter of the usual growth. Growth doesn't count as self-limited where that part passes 45 atoms a nm² (80 for the precursor on a metal, with a co-reactant of Si or B, or with one of Al or Zn where the precursor alone deposits under 0.15) with or after a steep rise, even if it then levels off. Where the hundredfold dose gave under 45, but over 13.5 and over 22.5 times the usual growth, a dose 1,000 times as long was run too, which counts only if its own rise is steep. All those runs start from the clean face, which a longer dose can poison sooner, so a rise can be missed. The amounts are given up to 400 °C, and not for the further runs. All four functionals put every checked deposition from a halide, a carbonyl or RuO4 too far uphill, by about half of its enthalpy's mean size, so a lack of growth, or etching, may be false even where they agree.", "doubt": "As the precursor lands, a ligand already lets go of much of its hold on the metal, so its binding includes that, and its first barriers aren't those of the whole molecule. Whether a search finds such a form is partly chance, and can make similar precursors' binding differ by over 2 eV. The precursor's carbon has no sink in the model's main runs, so any that stays shuts the face, and limits the growth by assumption. A lack of deposition by the precursor alone, or a window's upper end, is therefore no sign that it's stable. In the other limit, if its carbon can also become graphite with no barrier, which may be too easy, the precursor alone first goes on depositing at 450 °C in rev-vdW-DF2. Only bare C atoms and chains become graphite, so any other fragments can jam the face, and delay that by over 100 K. RhO2 leaves as fast as its vapour pressure in the model allows at 350 to 400 °C in RPBE. That rate is an upper bound, and the pressure can be several powers of ten off, so any etching, onset or end of growth there is unsure.", "rev-vdW-DF2": {"outcomes": {"50 to 75 °C": "no growth of Rh, with solid C favoured", "100 to 150 °C": "self-limited growth, with solid C favoured", "175 to 575 °C": "self-limited growth", "600 to 650 °C": "unlimited growth, with solid C favoured"}, "°C": [100, 150, 200, 250, 300, 350, 400], "Rh in a cycle": [0.2, 1.7, 2.4, 1.9, 1.9, 1.8, 1.8], "Rh from the precursor alone, with no sink for its carbon": [0, 0, 0, 0, 0, 0, 0.0073], "Rh from the precursor alone, if its residues can form solids, and its carbon graphite, with no barrier": [0, 0, 0, 0, 0.0086, 0, 0], "still_changing_in_the_last_cycle": "100 °C", "C left in broken ligands by its first dose": [12, 13, 14, 15, 15, 16, 16], "at_75_°C_where_the_cycles_give_no_growth": {"left_on_each_nm2": {"O*": 14, "CCHC*": 4.8, "CHCCH*": 0.41, "RhO(Cp)*": 0.089}, "most_limiting_step": "The face is still slowly filling with C, of which the doses remove less than they bring."}}, "r²SCAN+rVV10": {"outcomes": {"50 to 150 °C": "no growth of Rh, with solid C favoured", "175 to 200 °C": "self-limited growth, with solid C favoured", "225 to 600 °C": "self-limited growth", "625 to 650 °C": "unlimited growth, with solid C favoured"}, "°C": [100, 150, 200, 250, 300, 350, 400], "Rh in a cycle": [0, 0, 3.0, 3.2, 2.6, 2.2, 2.1], "Rh from the precursor alone, with no sink for its carbon": [0, 0, 0, 0, 0, 0, 0], "Rh from the precursor alone, if its residues can form solids, and its carbon graphite, with no barrier": [0, 0, 0, 0, 0.011, 0, 0], "earlier_cycles_that_did_grow_where_the_last_doesn't,_if_ten_or_more": {"150 °C": 32}, "C left in broken ligands by its first dose": [15, 15, 15, 16, 17, 17, 18], "at_150_°C_where_the_cycles_give_no_growth": {"left_on_each_nm2": {"O*": 14, "CCHC*": 4.0, "CHCCH*": 1.4}, "most_limiting_step": "None was found within a few cycles, but making CHCCH* → CHC* + CH* ten times faster both ways helps later. Over the last 20 of 200 more cycles the mean growth is 1e-05 with that haste, and 1.5e-06 without. No other step was followed so long."}}, "optB88-vdW": {"outcomes": {"50 to 125 °C": "no growth of Rh, with solid C favoured", "150 to 200 °C": "self-limited growth, with solid C favoured", "225 to 550 °C": "self-limited growth", "575 to 650 °C": "unlimited growth, with solid C favoured"}, "°C": [100, 150, 200, 250, 300, 350, 400], "Rh in a cycle": [0.035, 0.29, 2.1, 2.4, 2.0, 1.8, 1.8], "Rh from the precursor alone, with no sink for its carbon": [0.015, 0, 0, 0, 0, 0, 0.0091], "Rh from the precursor alone, if its residues can form solids, and its carbon graphite, with no barrier": [0.015, 0, 0, 0, 0.0079, 0, 0], "still_changing_in_the_last_cycle": "100 °C", "earlier_cycles_that_did_grow_where_the_last_doesn't,_if_ten_or_more": {"100 °C": 19, "125 °C": 20}, "C left in broken ligands by its first dose": [7.2, 12, 13, 14, 14, 14, 14], "at_125_°C_where_the_cycles_give_no_growth": {"left_on_each_nm2": {"O*": 7.8, "CHCCH*": 5.0, "CO*": 0.058}, "most_limiting_step": "CHCCH* → CHC* + CH*, in the dose and purge of O2. Its barrier on the bare face is 1.35 eV. Made ten times faster both ways, it raises the growth a few cycles later from 0.038 to 0.15, the most of 59 tried that pile up no residue. Over the last 20 of 200 more cycles the mean growth is 0.22 with that haste, and 0.038 without."}}, "RPBE": {"outcomes": {"50 to 150 °C": "no growth of Rh, with solid C favoured", "175 to 200 °C": "self-limited growth, with solid C favoured", "225 to 375 °C": "self-limited growth", "400 °C": "no growth of Rh", "425 to 650 °C": "etching"}, "°C": [100, 150, 200, 250, 300, 350, 400], "Rh in a cycle": [0, 0.058, 0.72, 1.6, 1.5, 1.4, -0.063], "Rh from the precursor alone, with no sink for its carbon": [0, 0, 0, 0, 0, 0, 0], "Rh from the precursor alone, if its residues can form solids, and its carbon graphite, with no barrier": [0, 0, 0, 0.0086, 0, 0.059, 1.7], "C left in broken ligands by its first dose": [4.3, 8.5, 9.8, 11, 10, 8.9, 7.5], "at_150_°C_where_the_cycles_give_no_growth": {"left_on_each_nm2": {"O*": 7.9, "C*": 2.8, "CCHC*": 0.61, "CH*": 0.53}, "most_limiting_step": "CH* + O* → HCO*, in the dose and purge of O2. Its barrier on the bare face is 1.66 eV. Made ten times faster both ways, it raises the growth a few cycles later from 0.058 to 0.15, the most of 31 tried that pile up no residue. Over the last 20 of 200 more cycles the mean growth is 0.14 with that haste, and 0.058 without."}}, "rev-vdW-DF2, if every adsorbate crowds every other": {"50 to 300 °C": "no growth of Rh, with solid C favoured", "325 to 375 °C": "self-limited growth, with solid C favoured", "400 to 575 °C": "self-limited growth", "600 to 650 °C": "unlimited growth, with solid C favoured"}}, "one_simulated_cycle": {"about": "Cycle 3 of rev-vdW-DF2's simulation at 300 °C, on each nm². Only the largest amounts are given.", "doses": [{"dose": "Rh(CH2CHCHCH2)Cp", "gases_given_off_less_taken_up": {"H2(g)": 5.2, "CO(g)": 3.4, "Rh(CH2CHCHCH2)Cp(g)": -1.9, "CpH(g)": 0.27, "CH2CHCHCH2(g)": 0.037}, "left_after_its_purge": {"CCHCHCHC*": 1.6, "CCHCHC*": 1.2, "CCHC*": 0.49, "CHCCHC*": 0.23}}, {"dose": "O2", "gases_given_off_less_taken_up": {"O2(g)": -24, "CO2(g)": 15, "H2O(g)": 3.1, "H2(g)": 0.94}, "left_after_its_purge": {"O*": 14}}, {"dose": "CH3OH", "gases_given_off_less_taken_up": {"H2(g)": 160, "CH3OH(g)": -83, "CO(g)": 72, "CO2(g)": 8.0, "H2O(g)": 5.6, "HCHO(g)": 0.055}, "left_after_its_purge": {"CO*": 3.4}}]}, "simulated_window_up_to_400_°C": {"rev-vdW-DF2": "175 to 400 °C", "r²SCAN+rVV10": "225 to 400 °C", "optB88-vdW": "225 to 400 °C", "RPBE": "225 to 375 °C", "agreement": "All have one, and share 225 to 375 °C.", "rev-vdW-DF2, if every adsorbate crowds every other": "400 °C", "rev-vdW-DF2, if the steps whose tops weren't found have no barrier": "175 to 400 °C", "what the precursor's own deposition leaves of each window if its carbon can also become graphite with no barrier": {"rev-vdW-DF2": "175 to 400 °C", "r²SCAN+rVV10": "225 to 400 °C", "optB88-vdW": "225 to 400 °C", "RPBE": "225 to 375 °C"}, "caveat": "Within rev-vdW-DF2's window, a long dose of the precursor by itself favours solid C. It might go on decomposing on that solid, which the model can't show, so a real window may end far lower.", "solids_within_a_cycle": "At 300 °C rev-vdW-DF2 favours solid C after Rh(CH2CHCHCH2)Cp, by 0.96 eV an atom; and RhO2 after O2, by 0.40 eV an atom; and C after CH3OH, by 0.21 eV an atom. The model keeps such atoms on top, for another dose to remove, so a real film may be less pure, or that solid.", "self-limited growth, without the window's other conditions": {"rev-vdW-DF2": "100 to 400 °C", "r²SCAN+rVV10": "175 to 400 °C", "optB88-vdW": "150 to 400 °C", "RPBE": "175 to 375 °C"}}}